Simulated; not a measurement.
{"formula": "C11H11NO2", "space_group": "P2_1", "property": "band gap", "method": {"name": "HSE06, without phonons or spin–orbit coupling, but for the values that name the coupling", "program": "dft", "known_error": "In our tests on crystals of molecules or rare-gas atoms, HSE06's gap was 2 to 4.6 eV narrower than our G₀W₀'s and 3.8 narrower than one measured band gap, though 0.3 above one edge of absorption."}, "notes": ["HSE06's band edges were sought on its k-mesh, at points where the ground state's bands lie at or near their edges, and where its own levels pointed to a narrower gap. So a place that symmetry doesn't fix is usually taken from those bands, and is only rough.", "Coordinates of k are in the reciprocal axes of the conventional cell."], "structure": {"cell": {"a": 6.554, "b": 6.891, "c": 10, "beta": 103.51}, "sites": [["C", "2a", -0.003, 0, 0.4288], ["C", "2a", 0.0966, 0.0049, 0.5673], ["C", "2a", 0.1114, 0.0319, 0.3299], ["C", "2a", 0.1909, 0.9277, 0.91], ["C", "2a", 0.3116, 0.0424, 0.6104], ["C", "2a", 0.3249, 0.0717, 0.3716], ["C", "2a", 0.3316, 0.2029, 0.8359], ["C", "2a", 0.3439, 0.8544, 0.8308], ["C", "2a", 0.3444, 0.5517, 0.2054], ["C", "2a", 0.4174, 0.035, 0.7637], ["C", "2a", 0.424, 0.0791, 0.5108], ["H", "2a", 0.0043, 0.9762, 0.6423], ["H", "2a", 0.0348, 0.0255, 0.2213], ["H", "2a", 0.1067, 0.2107, 0.9583], ["H", "2a", 0.1693, 0.4679, 0.602], ["H", "2a", 0.2701, 0.7428, 0.7584], ["H", "2a", 0.2796, 0.4332, 0.255], ["H", "2a", 0.2792, 0.5426, 0.0948], ["H", "2a", 0.2963, 0.6902, 0.2411], ["H", "2a", 0.4166, 0.0918, 0.2954], ["H", "2a", 0.4096, 0.6104, 0.4595], ["H", "2a", 0.4736, 0.7855, 0.9039], ["O", "2a", 0.0804, 0.8315, 0.9668], ["O", "2a", 0.3743, 0.3737, 0.8328], ["N", "2a", 0.1963, 0.127, 0.9096]], "relaxed_in": "r²SCAN+rVV10", "starting_structure": "a measured one from the Crystallography Open Database"}, "values": {"band_gap_eV": 4.8, "gap_type": "indirect", "valence_top_at": "zone-boundary point k = (0, 0, 0.5)", "conduction_bottom_at": "near k = (0.49, 0.3, −0.03)", "least_direct_gap_eV": 4.86, "least_direct_gap_at": "zone-boundary point k = (0, 0, 0.5)", "band_gap_with_spin_orbit_eV": 4.8}, "ground_state": {"method": "r²SCAN+rVV10", "program": "dft", "energy_above_hull_meV_per_atom": 147, "band_gap_eV": 3.96, "magnetic_order": "none"}, "notes_on_the_results": {"notes": ["Spin–orbit coupling doesn't change the gap in r²SCAN on this structure, and so is taken not to change HSE06's."]}, "run_times": {"this_property": ["HSE06 single point with band energies (50 atoms, 12 k-points, bands at 8 k-points): 29 s on 16 vCPUs (AMD EPYC).", "r²SCAN single point, 2 runs (50 atoms): 8 s (24 k-points) and 20 s (90 k-points) on 16 vCPUs (AMD EPYC).", "r²SCAN single point with band energies, 3 runs (50 atoms, 24 k-points): from 13 s (bands at 16 k-points) to 24 s (bands at 82 k-points) on 16 vCPUs (AMD EPYC), summing to 58 s.", "r²SCAN+SOC single point with band energies (50 atoms, 24 k-points, with a search for the band edges over many further k-points): 68 s on 16 vCPUs (AMD EPYC).", "Together these used 49 vCPU-minutes.", "Of these, the runs added for a study of the band edges with spin–orbit coupling (methods run: r²SCAN, r²SCAN+SOC) used 41 vCPU-minutes.", "A calculation may also rest on runs that weren't added for it."]}}